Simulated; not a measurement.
{"formula": "MgS", "space_group": "F-43m", "property": "an insulator's gap by GW with its levels iterated, and r²SCAN's screening held", "method": {"name": "evGW₀, starting from the crystal as relaxed in r²SCAN", "program": "VASP 6.6.1; our DFT code", "as_run": ["evGW₀, by VASP on top of our DFT code's G₀W₀, on the structure that r²SCAN relaxed in our DFT code, without spin–orbit coupling or phonons. The levels in G are iterated, while the orbitals and the screening stay r²SCAN's."], "by_quantity": ["band gap, least direct gap: evGW₀"], "in_general": "The quasiparticle levels are put back into the Green's function until they reproduce themselves, while the orbitals and the screening stay r²SCAN's. That suits s and p semiconductors, and fails where r²SCAN's bands are poor. Spin–orbit coupling and phonons are left out. On nine simple solids it missed measured gaps, with phonons' effect removed, by 0.1 eV on average and 0.4 at worst. Our DFT code calculates the first step and VASP the further cycles. Our own scripts extrapolate the first step in plane waves and k-points, add the cycles' change, and interpolate onto denser bands."}, "notes": ["evGW₀, by VASP on top of our DFT code's G₀W₀, on the structure that r²SCAN relaxed in our DFT code, without spin–orbit coupling or phonons. The levels in G are iterated, while the orbitals and the screening stay r²SCAN's.", "Convergence: the first step is our DFT code's, extrapolated in its k-mesh and basis. What the cycles add to it is VASP's, on 64 k-points with the screening cut off at 100 eV. The numerical error is about ±0.08 eV, its largest part from the first step's extrapolations."], "values": {"band_gap_by_evGW₀_in_eV": 5.77, "least_direct_gap_by_evGW₀_in_eV": 5.77}, "structure": {"cell": {"a": 5.663}, "sites": [["Mg", "4a", 0, 0, 0], ["S", "4c", 0.25, 0.25, 0.25]], "relaxed_in": "r²SCAN", "starting_structure": "a calculated one from the Open Quantum Materials Database"}, "notes_on_the_results": {"notes": ["Band gap by evGW₀: 5.77 eV, direct, at Γ.", "Between the two edge states r²SCAN gives a gap of 4.14 eV, one step of GW from it gives 5.55 and evGW₀ gives 5.77.", "One step keeps only the share Z of the correction, 0.79 at the top and 0.83 at the bottom, and iterating the levels restores part of the rest."], "on_the_method": {"caveats": ["The numerical error is about ±0.08 eV, its largest part from the first step's extrapolations."], "uncertainty_of_the_calculation": {"band gap": "0.08 eV"}}}, "run_times": {"this_calculation": ["Our DFT code, G₀W₀@r²SCAN quasiparticle energies with their ground state, 6 runs (2 atoms): from 4 s (2×2×2 k-mesh, 111 bands, 100 eV screening cutoff) to 23 s (2×2×2 k-mesh, 1,523 bands, 600 eV screening cutoff) on 4 vCPUs (Intel Xeon), summing to 56 s.", "Our DFT code, r²SCAN single point with band energies (2 atoms, 6×6×6 k-mesh, bands at 9 k-points): 5 s on 4 vCPUs (Intel Xeon Platinum 8259CL)."]}}